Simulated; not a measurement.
{"formula": "MnPS3", "space_group": "R-3", "property": "magnetic ground state among collinear orders", "method": {"name": "r²SCAN+rVV10", "program": "dft", "known_error": "On insulators without a U in our tests, it told rightly whether a magnet has a net moment or is an antiferromagnet in 124 of 135, missed measured ordered moments by 0.4 μB on average, and gave an order to 9 of 22 that really have none."}, "notes": ["The moments are spins alone, and a site's is that within a sphere whose radius is about 0.4 of its atom's shortest bond.", "Without a U, the gap in r²SCAN+rVV10 of a compound with moments on an open d shell can be several times too narrow."], "caution": "Some of these results are doubtful; see the notes after them.", "structure": {"cell": {"a": 6.033, "c": 19.332}, "sites": [["Mn", "6c", 0, 0, 0.1672], ["P", "6c", 0, 0, 0.4431], ["S", "18f", 0.0016, 0.3264, 0.5836]], "relaxed_in": "r²SCAN+rVV10", "starting_structure": "a calculated one from the Alexandria database"}, "values": {"magnetic_order": "antiferromagnetic", "kind_of_order_is_decided_in_this_method": true, "net_moment_μB_per_formula_unit": 0.0, "site_moments_μB": {"Mn": [4.33, -4.33]}, "list_of_orders": [{"order": "the ground state's order (spins opposed in all of the Mn–Mn pairs at 3.49 Å and all at 6.47 Å)", "energy_meV_per_magnetic_atom": -57}, {"order": "spins opposed in all of the Mn–Mn pairs at 3.49 Å and none at 6.47 Å", "energy_meV_per_magnetic_atom": -56}, {"order": "spins opposed in 1/3 of the Mn–Mn pairs at 3.49 Å and all at 6.47 Å", "energy_meV_per_magnetic_atom": -35}, {"order": "spins opposed in 1/3 of the Mn–Mn pairs at 3.49 Å and none at 6.47 Å", "energy_meV_per_magnetic_atom": -35}, {"order": "parallel spins", "energy_meV_per_magnetic_atom": 0}]}, "ground_state": {"method": "r²SCAN+rVV10", "program": "dft", "energy_above_hull_meV_per_atom": 0}, "notes_on_the_results": {"notes": ["By their coarse meshes of k-points, the list's energies can be several meV off.", "Spins are opposed in all of the Mn–Mn pairs at 3.48 Å. The spins form alternating (101) layers, 1.7 to 3.4 Å apart.", "This is the lowest state found from 13 collinear starts. The list's distances and energies, per Mn, are from rougher runs with fewer k-points, on the structure relaxed from parallel spins. With the two compared states relaxed and with the full k-points, this state lies 58 meV per Mn below parallel spins. The list leaves out further states, from −30 up."]}}